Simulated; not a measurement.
{"formula": "CaF", "space_group": "P4/nmm", "property": "plasma frequency and Fermi velocity", "method": {"name": "r²SCAN+rVV10", "program": "The DFT code and BoltzTraP2 26.3.1", "known_error": "In our tests on 28 metals, its plasma frequencies missed the measured ones by 13% in the median and were mostly too high, most of all in the magnets Fe and FeSn, at 1.7 and 2.6 times the measured."}, "notes": ["BoltzTraP2 interpolated the bands from 540 irreducible k-points. The sums over the Fermi surface are at 300 K, without spin–orbit coupling. The plasma frequency is Drude's, unscreened. All electrons are taken to have one mean free path λ, which isn't calculated. Correlations that make electrons heavier are left out."], "values": {"plasma_frequency_eV": 3.63, "rms_fermi_velocity_1e5_m_per_s": 6.38, "resistivity_times_mean_free_path_1e-16_ohm_m2": 24.2, "lowest_plasma_frequency_eV": 0.72, "highest_plasma_frequency_eV": 4.41, "resistivity_times_mean_free_path_along_best_axis_1e-16_ohm_m2": 16.3, "resistivity_times_mean_free_path_along_worst_axis_1e-16_ohm_m2": 577}, "structure": {"origin_choice": 2, "cell": {"a": 3.872, "c": 5.697}, "sites": [["Ca", "2c", 0.25, 0.25, 0.2256], ["F", "2a", 0.75, 0.25, 0]], "relaxed_in": "r²SCAN+rVV10", "starting_structure": "a calculated one from the Alexandria database"}, "ground_state": {"method": "r²SCAN+rVV10", "program": "dft", "energy_above_hull_meV_per_atom": 45, "magnetic_order": "none"}, "notes_on_the_results": {"notes": ["The plasma frequency is 4.41 eV in the ab plane and 0.72 along c, with a root mean square of 3.63. On their own k-mesh, these sums have 0.26 states per eV and atom at the Fermi level.", "The resistivity times λ is 16.3 × 10⁻¹⁶ Ω m² in the ab plane and 577 along c, with a harmonic mean of 24.2."]}, "run_times": {"this_property": ["r²SCAN+rVV10 single point with band energies, 4 runs (4 atoms, 490 k-points): from 7 s (bands at 224 k-points) to 11 s (bands at 90 k-points) on 4 vCPUs (AMD EPYC), summing to 35 s.", "r²SCAN+rVV10 single point with band energies (4 atoms, 490 k-points, bands at 540 k-points): 5 s on 16 vCPUs (AMD EPYC).", "BoltzTraP2, band interpolation and Boltzmann transport, 3 runs (4 atoms, 2 bands): from 4 s (90 irreducible k-points) to 5 s (540 irreducible k-points) on 4 vCPUs (Intel Xeon), summing to 13 s.", "Together these used 4.5 vCPU-minutes."]}}